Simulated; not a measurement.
{"formula": "NaPuI4", "space_group": "C2/m", "property": "band gap", "method": {"name": "HSE06, without phonons or spin–orbit coupling", "program": "dft", "known_error": "We have no test on such magnets, and in our tests on four magnetic dioxides of actinides HSE06 missed the measured gap by 0.3 eV on average."}, "notes": ["Whether the gap is direct is judged in the zone of the magnetic cell, which is twice as large as the crystal's primitive cell and folds its bands.", "Spin–orbit coupling, which is left out, splits a partly filled f shell, and may change this gap markedly.", "The remaining notes are on the crystal's structure and ground state.", "A partly filled 5f shell has several states in r²SCAN, and a calculation can end in one that is up to 0.1 eV per atom above the lowest, with another gap and another ranking of the magnetic orders.", "r²SCAN puts the filled 5f levels of plutonium too high and the empty ones too low, so the real gap may be much wider than r²SCAN's, as it was by 1.5 to 2 eV in our tests of three dioxides.", "r²SCAN+rVV10 can choose the wrong magnetic order, or give one to a crystal that really has none."], "caution": "The crystal's structure or ground state is in some doubt; see the notes after the results.", "values": {"band_gap_eV": 2.79, "gap_type": "indirect", "least_direct_gap_eV": 2.84, "band_gap_with_spin_orbit_eV": null}, "structure": {"cell": {"a": 14.148, "b": 4.548, "c": 7.74, "beta": 100.3}, "sites": [["Na", "2a", 0, 0, 0], ["Pu", "2d", 0, 0.5, 0.5], ["I", "4i", 0.1287, 0, 0.385], ["I", "4i", 0.3749, 0, 0.1353]], "relaxed_in": "r²SCAN+rVV10", "starting_structure": "a calculated one from the Alexandria database"}, "ground_state": {"method": "r²SCAN+rVV10", "program": "dft", "energy_above_hull_meV_per_atom": 19, "band_gap_eV": 1.0, "band_gap_with_spin_orbit_eV": 0.82, "magnetic_order": "antiferromagnetic"}, "notes_on_the_results": {"notes": ["HSE06 with spin–orbit coupling isn't set up here for magnets. The change that the coupling makes in r²SCAN+rVV10 would leave a gap of 2.61 eV, but what it does to this partly filled shell there needn't hold in HSE06.", "The remaining notes are on the crystal's structure and ground state.", "The ground state's moments on plutonium are the spins alone, without the orbital moments that spin–orbit coupling brings. The real moments on plutonium, and their order, may be quite different, or they may vanish."]}, "run_times": {"this_property": ["HSE06 single point with band energies, 2 runs (12 atoms, 18 k-points, bands at 7 k-points, spin-polarised): 19 to 33 min each on 16 vCPUs (Intel Xeon).", "PBEsol+U single point, 2 runs (12 atoms, 8 k-points, spin-polarised): 32 s to 3.1 min each on 4 vCPUs (Intel Xeon).", "PBEsol+U search for the lowest filling of the orbitals (12 atoms, 8 k-points, spin-polarised, light settings): 1.9 min on 4 vCPUs (Intel Xeon).", "Together these used 14 vCPU-hours."]}}